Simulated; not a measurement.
{"property": "adsorption energy", "adsorbate": "Ru(dmbd)(CO)3", "adsorbate_name": "tricarbonyl(2,3-dimethylbutadiene)ruthenium", "adsorbate_formula": "C9H10O3Ru", "surface": "bare RuAl(110)", "series": ["Adsorption of compounds of Ru on bare RuAl(110), changing the ligands"], "definition": "The energy of the slab with one adsorbate, less those of the relaxed clean slab and the free adsorbate, so that a negative one means binding. It has no zero-point, thermal or spin–orbit term.", "method": "Plane-wave PAW DFT, with a dipole correction and Gaussian smearing of 0.2 eV, extrapolated to none. r²SCAN+rVV10 relaxed the slabs at a cutoff of 570 eV with a shifted 2×2 mesh, and their energies are single points with a Γ-centred 3×3 mesh. rev-vdW-DF2 and vdW-DF2 each relaxed the lowest structure and its references again, with no search of its own (so a looser form may be lower in it) and with the slab scaled to its own lattice, at 510 eV (570 for vdW-DF2). The free adsorbate is in a box, at Γ with 0.01 eV of smearing, relaxed from a conformer that the learned potential OrbMol chose. The DFT code's cutoffs are the middle of a smooth edge, and its single points have its search for lower electronic states. The slab's runs have no spin, though r²SCAN+rVV10 would lower the clean one's free energy at this smearing by 0.04 eV by making it magnetic, which is probably an artefact.", "slab": "The slab was cut from the bulk crystal, with 4 atomic layers. The lowest 2 are held at the bulk's places. Its cell has 32 Ru and 32 Al, and one adsorbate on one side, which is 1.00 per nm².", "search": "The learned potential PET-MAD with D3 and another learned potential proposed poses from 240 starts and 48 further moves. DFT took a few steps in 17 trials, and went on to relax 2. The search was for the whole molecule, and didn't look for its reactions, whose products may lie much lower. A further search with PET-MAD, from 80 more starts, let the molecule's ligands slip on its metal, and DFT's trials include its best whole poses. Starts were put in contact, so a barrier may lie between the gas and a structure here.", "known_errors": "Against 16 measured energies of NH₃ and small organic molecules on Cu, Ag, Au and Pt, r²SCAN+rVV10 failed our check. It missed them by 0.22 eV on average (31% of their mean), always binding too strongly, and changes between like cases by 0.22 eV (42%). The other methods' errors in the energies were 11% in rev-vdW-DF2, 34% in vdW-DF2 and 55% in RPBE (4 cases). None of those adsorbates had Ru. Against the RPA on its own structures, on Cu, Ru, Mo and TiN, r²SCAN+rVV10 bound molecules more strongly by 0.42 eV on average (44%, in 38 cases), and atoms and radicals by 0.45 eV (12%, in 17). rev-vdW-DF2 did so by 21% and 13%. In 70 random cases, two searches that were at least as thorough as this one differed by over 0.05 eV in five (by up to 1.2 eV, or about 50%), and in a sixth only one of them found a minimum with the molecule whole. So a lower structure is missed in a few per cent or more. In 25 cases, 1.3 to 2 times the area moved the energy by 0.02 eV on average (1%), and 0.19 at most. On ten metallic faces two more held layers moved CO's and O's energies by 0.06 eV on average (2%), and by 0.13 at most.", "adsorption_energy_eV": {"r²SCAN+rVV10": -4.56, "rev-vdW-DF2": -3.98, "vdW-DF2": null}, "why_null": {"vdW-DF2": "It didn't keep this form in that functional. It is split into C8H10O2Ru (bonded to the surface's Al and Ru) and CO (bonded to the surface's Ru). Within the adsorbate 1 Ru–C bond opened."}, "agreement": "The 2 functionals agree on the sign. They span 0.58 eV, or 13% of r²SCAN+rVV10's value.", "lower_product_from_another_start": {"about": "So in r²SCAN+rVV10 the whole adsorbate is at best metastable. The barrier to this wasn't calculated and may be high, and other products may lie lower.", "binding": "It is split into C8H10O2Ru (bonded to the surface's Al and Ru) and CO (bonded to the surface's Ru). Within the adsorbate 1 Ru–C bond opened.", "energy_from_the_same_zero_eV": {"r²SCAN+rVV10": -4.64, "rev-vdW-DF2": -4.1, "vdW-DF2": -1.88}}, "log10_of_the_desorption_rate_per_s": {"about": "Only an estimate, which takes the binding energy for the barrier. Its prefactor of 1e16 per second is assumed, and could be off by two or three powers of ten. Each 0.1 eV of error in the energy is about another, and r²SCAN+rVV10 mostly binds too strongly, so the true rate is probably higher, and may lie outside the range. A reaction may come first.", "150 °C": {"r²SCAN+rVV10": -38, "range_over_the_functionals": [-38, -31]}, "300 °C": {"r²SCAN+rVV10": -24, "range_over_the_functionals": [-24, -19]}}, "in_r²SCAN+rVV10": {"geometry": {"about": "A bond here is a distance within 0.4 Å of the sum of two covalent radii, or 0.3 Å with H.", "binding": "3 of its C are each bonded to 1 Al and 2 Ru of the surface; its Ru is bonded to 2 Al of the surface; 3 of its O are each bonded to 1 Ru of the surface.", "bonds_to_the_surface": {"adsorbate C (which had bonds to 1 O and 1 Ru) to surface Ru": {"ang": [1.97, 2.03, 2.16, 2.17, 2.21, 2.32], "bond_index_ICOBI": [0.76, 0.62, 0.4, 0.37, 0.42, 0.23]}, "adsorbate Ru (which had bonds to 7 C) to surface Al": {"ang": [2.62, 2.64], "bond_index_ICOBI": [0.28, 0.18]}, "adsorbate O (which had bonds to 1 C) to surface Ru": {"ang": [2.21, 2.22, 2.22], "bond_index_ICOBI": [0.27, 0.28, 0.3]}, "adsorbate C (which had bonds to 1 O and 1 Ru) to surface Al": {"ang": [2.23, 2.32, 2.34], "bond_index_ICOBI": [0.37, 0.33, 0.31]}}, "height_of_its_lowest_C_over_the_outermost_Al_and_Ru_ang": 1.54, "its_most_changed_bonds_free_and_adsorbed_ang": {"Ru–C": [[1.91, 2.162], [1.914, 2.151], [1.911, 2.046], [2.202, 2.283]], "C–O": [[1.144, 1.235], [1.147, 1.238], [1.146, 1.236]], "C–C": [[1.438, 1.414], [1.438, 1.422], [1.425, 1.44], [1.499, 1.497]]}, "largest_move_in_the_slab_but_for_H_ang": {"Ru": 0.21}, "shortest_distance_to_its_periodic_images_ang": 4.41}, "parts_of_the_energy_eV": {"straining_the_slab": 0.43, "straining_the_adsorbate": 3.83, "between_its_periodic_images_without_the_slab": -0.01, "joining_the_two_in_those_shapes": -8.81}, "rVV10's_term_within_the_whole_eV": -1.03, "bader_charges_e": {"net_on_the_adsorbate's_atoms": -2.24, "at_its_closest_bonds_before_and_after": {"adsorbate Ru (which had bonds to 7 C)": [0.87, 0.29], "adsorbate O (which had bonds to 1 C)": [-1.2, -1.16], "surface Ru": [-1.84, -1.36], "adsorbate C (which had bonds to 1 O and 1 Ru)": [0.99, 0.34]}}, "dipole_of_the_free_adsorbate_debye": 3.46, "work_function_clean_and_covered_eV": [4.82, 4.23], "d_band_centre_of_the_clean_site_from_the_fermi_level_eV": {"Ru": -0.92}, "structure": {"about": "In Å, from the slab's nearest atom, with z along the outward normal.", "cell_ang": [[11.907, 0.0, 0.0], [-5.954, 8.42, 0.0], [0.0, 0.0, 27.0]], "adsorbate": ["Ru -0.01 2.22 1.96", "C -1.72 1.26 3.13", "C -0.50 0.90 3.74", "C -0.18 -0.54 3.94", "C 0.41 1.96 4.11", "C 1.76 1.71 4.70", "C -0.06 3.28 3.87", "H -2.32 0.45 2.73", "H -2.28 2.15 3.41", "H -0.68 -1.16 3.19", "H 0.89 -0.76 3.92", "H -0.56 -0.84 4.92", "H 2.22 0.79 4.35", "H 1.67 1.66 5.79", "H 2.43 2.54 4.46", "H 0.66 4.08 4.00", "H -1.09 3.55 4.06", "C 1.22 0.51 1.45", "O 2.21 0.08 2.05", "C 1.48 3.54 1.50", "O 2.35 4.13 2.16", "C -1.46 3.72 1.45", "O -2.37 4.20 2.12"], "nearest_atoms_of_the_slab": ["Ru 0.00 0.00 0.00", "Ru -0.05 4.27 0.09", "Ru 2.87 4.24 0.00", "Ru -2.97 4.23 -0.02", "Ru 2.93 0.00 -0.03", "Al 1.48 2.13 -0.22", "Al -1.57 2.03 -0.14", "Ru -3.00 -0.03 -0.12", "Al 1.43 -2.14 -0.16", "Al -1.50 6.38 -0.16", "Al 1.42 6.38 -0.15", "Al -1.51 -2.10 -0.11", "Al 4.41 2.13 -0.13", "Al -1.53 4.23 -2.18", "Al 1.45 0.00 -2.18", "Al -4.48 2.12 -0.13", "Al 1.46 4.23 -2.20"]}}, "as_the_other_functionals_relaxed_it": {"rev-vdW-DF2": {"lattice_longer_by_percent": 0.5, "bond_from_its_C_to_Ru_ang": 1.98}}, "orbital_levels_from_the_vacuum_eV": {"about": "An empty level within 1.2 eV of the vacuum is left out.", "r²SCAN+rVV10": {"free_adsorbate": {"highest_filled": -5.77, "lowest_empty": -1.55}}}, "runs_below": "They are those on the slab with its adsorbate, and any that ran out of memory. The references' had like inputs, and are left out with their warnings. The first steps were stopped after six on purpose, which the DFT code can call a failure.", "run_times": ["relaxations with a learned potential, and not DFT (87 atoms): 50 s on one shared H100.", "search for poses with the learned potential PET-MAD-S 1.6.0 and D3, 2 runs (87 atoms): 767 to 918 s each on 16 vCPUs (AMD EPYC, Intel Xeon).", "r²SCAN+rVV10 first steps from several poses in the DFT code, 5 runs (87 atoms): 280 to 654 s each on 8 vCPUs (AMD EPYC).", "r²SCAN+rVV10 relaxation, 2 runs (87 atoms): 69 to 269 s each on 8 vCPUs (AMD EPYC).", "r²SCAN+rVV10 single point, 2 runs (87 atoms): 266 to 631 s each on 8 vCPUs (AMD EPYC).", "rev-vdW-DF2 relaxation, 2 runs (87 atoms): 157 to 173 s each on 8 vCPUs (AMD EPYC).", "rev-vdW-DF2 single point, 2 runs (87 atoms): 86 to 96 s each on 8 vCPUs (AMD EPYC).", "vdW-DF2 relaxation, 2 runs (87 atoms): 349 to 723 s each on 8 vCPUs (AMD EPYC).", "vdW-DF2 single point, 2 runs (87 atoms): 114 to 118 s each on 8 vCPUs (AMD EPYC)."]}